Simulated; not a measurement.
{"formula": "MgPd2In3", "space_group": "Cmcm", "property": "Bader charges", "method": {"name": "r²SCAN, with Bader's analysis of the density", "program": "our DFT code", "known_error": "In our tests on over 100 crystals, our DFT code's and VASP's mean charges of an element differed by 0.01 e in the median, and by about 0.3 e at most, in perchlorates, where our DFT code's match a calculation with all the electrons."}, "notes": ["Sites are numbered by element in the order of the structure's list, and are given only where an element's atoms differ by 0.05 e or more.", "A Bader charge is not an oxidation state: in a salt it's usually smaller, and in an alloy it also counts how the atoms share the space.", "Our own script averages the atoms' charges, and gives any maximum of the density on a bond between two like atoms of a non-metal or metalloid to those atoms.", "Electrons between the atoms, as in an electride, count as an atom's unless the density has a maximum there."], "structure": {"cell": {"a": 12.55, "b": 8.662, "c": 4.582}, "sites": [["Mg", "4c", 0, 0.143, 0.25], ["Pd", "8g", 0.1199, 0.8783, 0.25], ["In", "4c", 0, 0.606, 0.25], ["In", "8g", 0.2498, 0.6294, 0.25]], "relaxed_in": "r²SCAN", "starting_structure": "a calculated one from the Alexandria database"}, "values": {"mean_charges_e": {"Mg": 1.57, "Pd": -1.12, "In": 0.22}, "charges_of_unlike_sites_e": {"In1": -0.07, "In2": 0.37}, "mean_basin_volumes_Å3": {"Mg": 6.5, "Pd": 23.0, "In": 24.0}}, "ground_state": {"method": "r²SCAN", "program": "our DFT code", "energy_above_hull_meV_per_atom": 18, "magnetic_order": "none"}, "run_times": {"this_property": ["Our DFT code, r²SCAN single point with Bader charges (12 atoms, 336 k-points): 38 s on 4 vCPUs (AMD EPYC)."]}}